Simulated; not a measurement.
{"formula": "K2(AsF6)F2", "space_group": "C2/m", "property": "electric field gradients and quadrupole couplings", "method": {"name": "r²SCAN", "program": "dft", "known_error": "In our tests on 74 crystals, none a known magnet or with a U, 83 quadrupole couplings lay typically 10% from the measured ones, but small ones can be far off, and in four salts with nearly degenerate d orbitals Fe's Mössbauer splittings were mostly 1.6 to 3 times too large."}, "notes": ["The gradients are for atoms at rest. Vzz is the tensor's principal value of largest size. A coupling is the size of eQVzz/h, for the isotope's tabulated quadrupole moment Q (Stone, IAEA, INDC(NDS)-0833, 2021). A site's number counts its element's sites in the structure's order.", "The gradients are those of the magnetic state, whose order, uneven filling of the orbitals or slight distortion can give a site a gradient or an asymmetry that the structure's symmetry forbids. Where it makes a site's atoms differ, the largest is given. An NQR line leaves out the hyperfine field of that order, which would split it.", "The remaining notes are on the crystal's structure and ground state.", "Where the moments lie on non-metals, the gap in r²SCAN can be far narrower than a hybrid functional's.", "r²SCAN can choose the wrong magnetic order, or give one to a crystal that really has none."], "caution": "The crystal's structure or ground state is in some doubt; see the notes after the results.", "values": {"sites": {"K": {"Vzz_1e21_V_per_m2": -2.17, "asymmetry": 0.5, "isotope": "39K", "quadrupole_coupling_size_MHz": 3.17, "highest_NQR_line_MHz": 1.65}, "As": {"Vzz_1e21_V_per_m2": -2.32, "asymmetry": 0.14, "Vzz_axis": "towards a neighbouring F", "isotope": "75As", "quadrupole_coupling_size_MHz": 17.4, "highest_NQR_line_MHz": 8.75}, "F1": {"Vzz_1e21_V_per_m2": 20.4, "asymmetry": 0.01}, "F2": {"Vzz_1e21_V_per_m2": 26.0, "asymmetry": 0.08}, "F3": {"Vzz_1e21_V_per_m2": 19.5, "asymmetry": 0.08}}}, "structure": {"cell": {"a": 10.718, "b": 7.785, "c": 4.886, "beta": 113.66}, "sites": [["K", "4i", 0.3275, 0, 0.6989], ["As", "2a", 0, 0, 0], ["F", "4i", 0.1014, 0, 0.8006], ["F", "4i", 0.4277, 0, 0.2954], ["F", "8j", 0.1041, 0.1579, 0.2355]], "relaxed_in": "r²SCAN", "starting_structure": "a calculated one from the Alexandria database"}, "ground_state": {"method": "r²SCAN", "program": "dft", "energy_above_hull_meV_per_atom": 36, "magnetic_order": "ferromagnetic", "kind_of_order_is_decided_in_this_method": false}, "notes_on_the_results": {"notes": ["By Löwdin's projections, As's p orbital along the axis of Vzz holds 0.56 electrons, and the two across it 0.56 each on average. These counts move charge from anions to cations, so they compare only between sites with like neighbours, and to about 0.03 electron. In our tests an imbalance of under 0.2 electron followed the gradient poorly.", "The remaining notes are on the crystal's structure and ground state.", "The magnetic order is undecided, since the lowest states are too close to rank with confidence."]}, "run_times": {"this_property": ["r²SCAN single point with electric field gradients (11 atoms, 256 k-points, spin-polarised): 25 s on 16 vCPUs (Intel Xeon).", "r²SCAN single point (11 atoms, 256 k-points, spin-polarised): 25 s on 16 vCPUs (Intel Xeon).", "Together these used 13 vCPU-minutes."]}}